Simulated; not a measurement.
{"formula": "NaRa4CuO4(CO3)2", "space_group": "I-42m", "property": "electric field gradients and quadrupole couplings", "method": {"name": "r²SCAN", "program": "dft", "known_error": "In our tests on 74 crystals, 83 quadrupole couplings of various elements lay typically 10% from the measured ones, and within 25% four times in five, though small ones can be far off."}, "notes": ["The gradients are for atoms at rest. Vzz is the tensor's principal value of largest size. A coupling is the size of eQVzz/h, for the isotope's tabulated quadrupole moment Q (Stone, IAEA, INDC(NDS)-0833, 2021). A site's number counts its element's sites in the structure's order.", "We haven't compared a gradient at Ra with measurement, so the known error doesn't cover it.", "The values leave out spin–orbit coupling.", "The remaining notes are on the crystal's structure and ground state.", "Nearly all the compounds of Ra from which the hull is built are copies of like elements' compounds, so a missing competing phase is likelier than usual.", "In our tests on oxides and fluorides of Cu or Ag that is beyond divalent, the gap in r²SCAN was typically 45 to 65% narrower than HSE06's, which may itself be too wide."], "caution": "Some of these results are doubtful; see the notes after them.", "values": {"sites": {"Na": {"Vzz_1e21_V_per_m2": 0.54, "asymmetry": 0.0, "isotope": "23Na", "quadrupole_coupling_size_MHz": 1.35, "highest_NQR_line_MHz": 0.674}, "Ra": {"Vzz_1e21_V_per_m2": 7.86, "asymmetry": 0.45}, "Cu": {"Vzz_1e21_V_per_m2": -8.85, "asymmetry": 0.0, "Vzz_axis": "along c", "isotope": "63Cu", "quadrupole_coupling_size_MHz": 47.1, "highest_NQR_line_MHz": 23.6}, "C": {"Vzz_1e21_V_per_m2": 3.0, "asymmetry": 0.15}, "O1": {"Vzz_1e21_V_per_m2": 12.0, "asymmetry": 0.99, "isotope": "17O", "quadrupole_coupling_size_MHz": 7.42, "highest_NQR_line_MHz": 1.97}, "O2": {"Vzz_1e21_V_per_m2": -12.0, "asymmetry": 0.95, "isotope": "17O", "quadrupole_coupling_size_MHz": 7.42, "highest_NQR_line_MHz": 1.98}, "O3": {"Vzz_1e21_V_per_m2": 11.9, "asymmetry": 0.36, "isotope": "17O", "quadrupole_coupling_size_MHz": 7.34, "highest_NQR_line_MHz": 2.15}}}, "structure": {"cell": {"a": 5.943, "c": 15.809}, "sites": [["Na", "2a", 0, 0, 0], ["Ra", "8h", 0, 0.5, 0.1186], ["Cu", "2b", 0, 0, 0.5], ["C", "4e", 0, 0, 0.2286], ["O", "4e", 0, 0, 0.1462], ["O", "8i", 0.134, 0.134, 0.2676], ["O", "8i", 0.2202, 0.2202, 0.5015]], "relaxed_in": "r²SCAN", "starting_structure": "a guess, made by putting other elements into another crystal's structure, with its cell estimated from like compounds, by learned potentials and a fit to DFT's volumes"}, "ground_state": {"method": "r²SCAN", "program": "dft", "energy_above_hull_meV_per_atom": 0, "magnetic_order": "none"}, "notes_on_the_results": {"notes": ["By Löwdin's projections, Cu's d orbitals hold 9.18 electrons, and dxy + dx²−y² − (dxz + dyz)/2 − dz² is −0.64, with z along the axis of Vzz. These counts move charge from anions to cations, so they compare only between sites with like neighbours, and to about 0.03 electron. A positive imbalance makes Vzz more positive, but uneven p orbitals, which aren't counted, often outweigh it.", "Where the asymmetry is near 1, Vzz's sign and axis say little."]}, "run_times": {"this_property": ["r²SCAN single point with electric field gradients (18 atoms, 147 k-points): 74 s on 4 vCPUs (Intel Xeon).", "r²SCAN single point (18 atoms, 147 k-points): 89 s on 4 vCPUs (Intel Xeon).", "Together these used 11 vCPU-minutes."]}}